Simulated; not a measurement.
{"formula": "LuSi", "space_group": "Cmcm", "property": "relaxed structure and ground state", "method": {"name": "revPBE", "program": "dft", "in_general": "The crystal is relaxed with density functional theory in a plane-wave PAW code, using revPBE, a GGA functional, with spin. DFT starts from a learned potential's guess (PET-MAD or PET-OMat) where that lies near the starting structure, and from the starting structure too where the guess goes far. A few collinear magnetic orders are tried wherever a moment survives, and the relaxation keeps the starting symmetry unless such an order lowers it. All this is at 0 K, for perfectly ordered crystals, without zero-point energy, spin–orbit coupling, a Hubbard U or long-range dispersion forces."}, "values": {"volume_Å3_per_atom": 20.41, "density_g_per_cm3": 8.26, "formation_energy_eV_per_atom": -0.763, "band_gap_eV": 0.0, "magnetic_order": "none"}, "structure": {"cell": {"a": 4.178, "b": 10.339, "c": 3.779}, "sites": [["Lu", "4c", 0, 0.1407, 0.25], ["Si", "4c", 0, 0.4212, 0.25]], "relaxed_in": "revPBE", "starting_structure": "a calculated one from the Materials Project", "before_relaxation": {"space_group": "Cmcm", "cell": {"a": 4.155, "b": 10.261, "c": 3.744}, "sites": [["Lu", "4c", 0, 0.1407, 0.25], ["Si", "4c", 0, 0.4216, 0.25]]}}, "notes_on_the_results": {"notes": ["Relaxed LuSi: space group Cmcm, 4 atoms in the primitive cell, 20.41 Å³ per atom, 8.26 g/cm³", "Neighbours: Lu has 7 Si (4 at 2.89, 1 at 2.90 and 2 at 3.08 Å) and 6 Lu (2 at 3.47 and 4 at 3.61 Å). Si has 2 Si at 2.50 Å (98° apart) and 7 Lu (4 at 2.89, 1 at 2.90 and 2 at 3.08 Å).", "Formation energy: −0.763 eV per atom, from hcp Lu (space group P6_3/mmc) and Si (space group Fd-3m).", "Magnetism: no moments. No lower state came from starting with parallel spins.", "Band gap (revPBE): none, so it is a metal. The density of states at the Fermi level, averaged over about 0.1 eV, is 0.47 per eV per atom."]}, "run_times": {"this_calculation": ["revPBE single point, 4 runs (4 atoms): from 3 s (120 k-points, spin-polarised) to 8 s (400 k-points, spin-polarised, light settings) on 4 vCPUs, summing to 21 s.", "revPBE relaxation (4 atoms, 480 k-points, 5 steps): 6 s on 4 vCPUs (AMD EPYC).", "revPBE relaxation (4 atoms, 2,688 k-points, 6 steps): 9 s on 16 vCPUs (AMD EPYC).", "revPBE single point with band energies (4 atoms, 576 k-points, bands at 415 k-points): 10 s on 4 vCPUs (AMD EPYC).", "Together these used 4.9 vCPU-minutes."]}}